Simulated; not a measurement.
{"formula": "Ge5F12", "space_group": "P2_1/c", "property": "dielectric response", "method": {"name": "r²SCAN perturbation theory for the field, and r²SCAN+rVV10 finite displacements for the vibrations, at 0 K", "program": "dft", "known_error": "In our tests against measurements, in r²SCAN, electronic permittivities of main-group and closed-shell compounds were typically 4% too high (65 crystals), and static ones from 20 to 40 were 16% off (20, mostly measured at room temperature)."}, "notes": ["The indices and the reflectance, at normal incidence, hold well below the gap and above the vibrations, and the polarisability is by Clausius and Mossotti's relation. A single permittivity is a mean over directions, and the single index and the reflectance follow from the mean electronic permittivity. The principal indices are listed lowest first, and the birefringence is their spread.", "Tensors have x along a and y in the plane of a and b, and a Born tensor is that of the atom at its site's listed position, with a row for each direction of the field. An element's sites are numbered in the structure's order.", "The listed frequencies are harmonic, at Γ and transverse, with each degenerate set given once. Stability away from Γ wasn't calculated.", "The remaining notes are on the crystal's structure and ground state.", "The gap of a halide in r²SCAN+rVV10 is typically 25 to 35% too narrow, by our tests."], "caution": "The crystal's structure or ground state is in some doubt; see the notes after the results.", "structure": {"cell": {"a": 8.325, "b": 7.559, "c": 7.678, "beta": 93.79}, "sites": [["Ge", "2a", 0, 0, 0], ["Ge", "4e", 0.2014, 0.0624, 0.62], ["Ge", "4e", 0.3981, 0.6368, 0.6718], ["F", "4e", 0.0471, 0.1343, 0.1836], ["F", "4e", 0.1394, 0.6661, 0.5887], ["F", "4e", 0.1654, 0.1035, 0.8895], ["F", "4e", 0.3347, 0.5617, 0.8809], ["F", "4e", 0.3482, 0.6204, 0.2339], ["F", "4e", 0.3744, 0.2113, 0.6608]], "relaxed_in": "r²SCAN+rVV10", "starting_structure": "a measured one from the Crystallography Open Database"}, "values": {"static_permittivity": 20.7, "electronic_permittivity": 2.78, "ionic_permittivity": 17.9, "refractive_index": 1.67, "principal_refractive_indices": [1.654, 1.666, 1.682], "birefringence": 0.028, "reflectance_below_the_gap": 0.063, "electronic_polarisability_Å3_per_formula_unit": 21.4, "static_permittivity_tensor": [[32.5, 0, -3.8], [0, 14.7, 0], [-3.8, 0, 14.9]], "electronic_permittivity_tensor": [[2.83, 0, -0.01], [0, 2.74, 0], [-0.01, 0, 2.78]], "born_charges_e": [{"site": "Ge1", "mean": 3.97, "tensor": [[4.42, -0.31, 0.13], [-0.17, 3.62, 0.17], [-0.34, -0.63, 3.87]]}, {"site": "Ge2", "mean": 2.94, "tensor": [[2.9, -0.12, -0.2], [-0.33, 2.9, 0.04], [-0.09, 0.2, 3.0]]}, {"site": "Ge3", "mean": 2.77, "tensor": [[2.92, -0.17, 0.22], [-0.29, 2.65, 0], [0.26, -0.17, 2.74]]}, {"site": "F1", "mean": -1.11, "tensor": [[-0.97, -0.3, 0.02], [-0.27, -1.24, -0.17], [0.03, -0.1, -1.12]]}, {"site": "F2", "mean": -1.24, "tensor": [[-1.92, -0.31, -0.44], [-0.27, -1.0, -0.14], [-0.51, -0.23, -0.8]]}, {"site": "F3", "mean": -1.31, "tensor": [[-1.18, -0.15, 0.6], [-0.11, -0.81, -0.11], [0.5, 0.02, -1.95]]}, {"site": "F4", "mean": -1.27, "tensor": [[-0.87, -0.29, 0.75], [-0.32, -0.74, 0.59], [0.83, 0.55, -2.21]]}, {"site": "F5", "mean": -1.44, "tensor": [[-1.04, -0.65, -0.26], [-0.93, -2.48, -0.01], [-0.29, -0.13, -0.79]]}, {"site": "F6", "mean": -1.32, "tensor": [[-2.06, -0.51, -0.76], [-0.65, -1.09, -0.09], [-0.55, -0.03, -0.81]]}], "infrared_active_frequencies_cm-1": [49, 55, 64, 65, 75, 88, 96, 100, 101, 108, 111, 116, 123, 136, 138, 145, 151, 161, 167, 175, 187, 191, 193, 212, 212, 224, 233, 236, 238, 258, 280, 299, 306, 318, 325, 332, 348, 358, 366, 372, 384, 485, 497, 506, 514, 536, 545, 575, 579, 677, 679], "permittivity_that_each_adds": [1.1, 0.34, 0.46, 7.8, 1.5, 0.37, 0.45, 1.17, 0.02, 0.15, 0.39, 0.02, 0.26, 0.15, 0.16, 0.11, 0.28, 0.05, 0.26, 0.01, 0.25, 0.22, 0.03, 0.01, 0.01, 0.06, 0.11, 0.26, 0.04, 0.05, 0.01, 0.22, 0.17, 0.26, 0.15, 0.09, 0.09, 0.23, 0.02, 0.04, 0.0, 0.19, 0.01, 0.23, 0.0, 0.01, 0.0, 0.03, 0.05, 0.02, 0.01], "other_optical_frequencies_cm-1": [49, 50, 53, 66, 68, 74, 76, 80, 91, 95, 106, 115, 123, 126, 133, 133, 141, 143, 148, 165, 177, 178, 193, 198, 216, 219, 239, 266, 297, 297, 304, 305, 325, 326, 334, 354, 361, 412, 442, 445, 479, 489, 498, 511, 564, 574, 631, 632], "highest_polar_longitudinal_frequency_cm-1": 693}, "ground_state": {"method": "r²SCAN+rVV10", "program": "dft", "energy_above_hull_meV_per_atom": 6, "magnetic_order": "none"}, "notes_on_the_results": {"notes": ["Of the 17.9 that the ions add to the mean permittivity, 7.80 comes from the vibration at 65 cm⁻¹ (kinetic energy 68% Ge and 32% F) and 1.50 from that at 75 cm⁻¹ (69% Ge and 31% F). The lowest vibration that adds 0.1 or more is at 49 cm⁻¹ (75% Ge and 25% F), and adds 1.10. The polar vibrations' mean frequency, weighted by what each adds and taken over inverse squares, is 75 cm⁻¹.", "The lowest optical vibration's kinetic energy is 75% Ge and 25% F, and the highest one's 70% F and 30% Ge.", "The structure's symmetry forbids piezoelectricity.", "The remaining notes are on the crystal's structure and ground state.", "Its volume ends 6% smaller than in the measured structure from which it began, which is beyond the usual error."]}, "run_times": {"this_property": ["r²SCAN+rVV10 finite-difference Γ-point phonons with their ground state (34 atoms, 3×3×3 k-mesh): 7.9 min on 16 vCPUs (AMD EPYC).", "r²SCAN DFPT permittivity and Born charges with their ground state (34 atoms, 3×3×3 k-mesh, further k-points of its own for the field's response): 26 s on 16 vCPUs (AMD EPYC).", "Together these used 2.2 vCPU-hours."]}}